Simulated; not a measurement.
{"formula": "CoNi2", "space_group": "C2/c", "property": "plasma frequency and Fermi velocity", "method": {"name": "r²SCAN", "program": "The DFT code and BoltzTraP2 26.3.1", "known_error": "In our tests on 28 metals, its plasma frequencies missed the measured ones by 13% in the median and were mostly too high, most of all in the magnets Fe and FeSn, at 1.7 and 2.6 times the measured."}, "notes": ["BoltzTraP2 interpolated the bands from 2796 irreducible k-points. The sums over the Fermi surface are at 300 K, without spin–orbit coupling. The plasma frequency is Drude's, unscreened. All electrons are taken to have one mean free path λ, which isn't calculated. Correlations that make electrons heavier are left out.", "These are the figures of the magnetic order that is given, and can change much with that order.", "The remaining notes are on the crystal's structure and ground state.", "r²SCAN puts the magnetic metals Cr, Fe and Co too low in energy beside many of their compounds, so one that has been made can seem unstable, most of all where that element is among its competing phases.", "r²SCAN can give a metal moments that are too large, or that the real one lacks, and can choose the wrong order."], "values": {"plasma_frequency_eV": 6.51, "rms_fermi_velocity_1e5_m_per_s": 4.42, "resistivity_times_mean_free_path_1e-16_ohm_m2": 7.28, "lowest_plasma_frequency_eV": 6.41, "highest_plasma_frequency_eV": 6.71, "resistivity_times_mean_free_path_along_best_axis_1e-16_ohm_m2": 6.33, "resistivity_times_mean_free_path_along_worst_axis_1e-16_ohm_m2": 7.98, "spin_polarisation_of_current_percent": 61}, "structure": {"cell": {"a": 4.229, "b": 7.467, "c": 4.22, "beta": 107.75}, "sites": [["Co", "4e", 0, 0.0822, 0.25], ["Ni", "4e", 0, 0.417, 0.25], ["Ni", "4e", 0, 0.7492, 0.25]], "relaxed_in": "r²SCAN", "starting_structure": "a calculated one from the Alexandria database"}, "ground_state": {"method": "r²SCAN", "program": "dft", "energy_above_hull_meV_per_atom": 17, "magnetic_order": "ferromagnetic"}, "notes_on_the_results": {"notes": ["The plasma frequency is 6.71 eV at 2° from the normal to the ab plane and 6.41 across that direction, with a root mean square of 6.51.", "The resistivity times λ is 6.33 × 10⁻¹⁶ Ω m² normal to the ab plane, 7.76 along a and 7.98 along b, with a harmonic mean of 7.28.", "The mean plasma frequency is 5.84 eV for the majority spin and 2.88 eV for the minority spin, which add in squares. In these sums the two spins have 0.14 and 0.74 states per eV and atom, with root-mean-square velocities of 10.0 and 2.13 × 10⁵ m/s. With one relaxation time, the current's spin polarisation is 61%, in favour of the majority spin.", "The remaining notes are on the crystal's structure and ground state.", "Another structure of this formula, one from Alexandria in space group Immm, lies 11 meV per atom below the crystal."]}, "run_times": {"this_property": ["r²SCAN single point with band energies, 10 runs (6 atoms, 1,470 k-points, spin-polarised): from 21 s (bands at 440 k-points) to 27 s (bands at 320 k-points) on 16 vCPUs (AMD EPYC), summing to 4.0 min.", "BoltzTraP2, band interpolation and Boltzmann transport, 3 runs (6 atoms, 14 bands): from 40 s (366 irreducible k-points) to 73 s (2,796 irreducible k-points) on 4 vCPUs (AMD EPYC), summing to 2.6 min.", "Together these used 74 vCPU-minutes."]}}